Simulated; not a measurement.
{"formula": "CaAu4ZnGa2", "space_group": "R-3m", "property": "optical response and colour of a metal", "method": {"name": "r²SCAN", "program": "dft", "known_error": "In our tests on 21 metals, its reflectance near 633 nm missed the measured one by 4 percentage points in the median, but by 19 to 28 in copper, TiN and AuAl₂, and in an earlier test by 38 in VN."}, "notes": ["The spectrum is that of independent particles, without local fields or spin–orbit coupling. The free electrons' damping isn't calculated, but taken as 0.1 eV. The transitions between bands are smeared by 0.1 eV, and their lifetimes, which would smooth peaks and dips, are left out.", "A reflectance is a flat surface's at normal incidence, and the colour is that of its mirror reflection in daylight. They and ε are means over polarisations. The film is free-standing and has that mean ε, and the sunlight is AM1.5G. The sphere is far smaller than the wavelength, and a value for a range is a mean over photon energy.", "r²SCAN puts the filled d bands of Au too high, so any transitions from them begin too low, in a true metal by some tenths of an eV.", "The lowest plasmon is taken as the first energy at which ε₁ rises through zero with an ε₂ under 2, or under 5 if that zero is sharp. The strongest peak of energy loss can lie far higher. Over 8 eV ε₁ often grazes zero, so the plasmon can be many eV wide, and another zero could have counted. Its energy hasn't been tested against measurement."], "structure": {"cell": {"a": 4.422, "c": 26.846}, "sites": [["Ca", "3a", 0, 0, 0], ["Au", "6c", 0, 0, 0.1379], ["Au", "6c", 0, 0, 0.4012], ["Zn", "3b", 0, 0, 0.5], ["Ga", "6c", 0, 0, 0.251]], "relaxed_in": "r²SCAN", "starting_structure": "a calculated one from the Alexandria database"}, "values": {"unscreened_plasma_energy_of_free_electrons_eV": 6.27, "least_unscreened_plasma_energy_over_polarisations_eV": 3.96, "polarisation_of_plasmon_and_onset": "across c", "lowest_plasmon_eV": 11.63, "interband_onset_eV": null, "reflectance_percent": {"450 nm": 64, "550 nm": 66, "633 nm": 75, "650 nm": 75}, "permittivity_at_633_nm": {"ε1": -12, "ε2": 18}, "interband_ε2": {"0.5 eV": 65, "0.75 eV": 60, "1 eV": 40, "1.25 eV": 31, "1.5 eV": 22, "2 eV": 17, "3 eV": 9.6, "5 eV": 4.4}, "plasmonic_quality_−ε1/ε2_at_633_nm": 0.64, "colour_CIELAB": {"L*": 86, "a*": 5, "b*": 3, "C*": 6}, "sunlight_absorbed_by_an_opaque_piece_percent": 27, "daylight_through_a_10_nm_film_percent": 25, "width_of_hyperbolic_range_eV": 0.0, "absorption_of_a_small_sphere_in_water_um2_per_um3": {"400 to 700 nm": 17, "700 to 1350 nm": 2.8}, "mean_interband_ε2_from_800_to_2500_nm": 42}, "ground_state": {"method": "r²SCAN", "program": "dft", "energy_above_hull_meV_per_atom": 74, "magnetic_order": "none"}, "notes_on_the_results": {"notes": ["The free electrons' plasma energy is 6.27 eV (7.1 across c and 4.0 along c). The plasmon is given for light polarised across c, where the crystal conducts best. With the transitions between bands, the lowest plasmon lies at 11.63 eV, where that polarisation's ε₁ rises through zero and ε₂, with the free electrons' part, is 1.4.", "For light polarised across c, the ε₂ of the transitions between bands is already over 1 at 0.3 eV, the lowest energy that is looked at, so no onset is given. A clear window, in which it stays under 1 just above the plasmon, is looked for only where the plasmon lies under 5 eV.", "At 633 nm, by axis, ε is −17 + 9.3i across c and −1.1 + 36i along c. Depending on the polarisation, it reflects 81% across c and 63% along c, a contrast of 17 points by the unrounded values.", "The absorption of a small sphere of it in water has no strong, clear peak between 0.5 and 5 eV, but rises to 101 μm² per μm³ by 5 eV. The sphere's plasmon needs ε₁ near −3.5 and a small ε₂.", "From 6.92 eV to 8 eV, the highest that is looked at, ε₁ is negative for one polarisation and positive for another, and that is the widest of several such stretches. But to count as hyperbolic it has to be larger in size than ε₂ in both, and no such range is 0.05 eV wide. Within that stretch it comes nearest at 7.76 eV, where ε is −0.59 + 3.4i across c and 0.78 + 3.6i along c."]}, "run_times": {"this_property": ["r²SCAN single point with independent-particle optics (8 atoms, 400 k-points, 114 bands, k·p interpolation between the k-points): 73 s on 4 vCPUs (AMD EPYC)."]}}